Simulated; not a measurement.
{"formula": "CuZnP", "space_group": "P3m1", "property": "electric field gradients and quadrupole couplings", "method": {"name": "r²SCAN", "program": "dft", "known_error": "In our tests on 74 crystals, 83 quadrupole couplings of various elements lay typically 10% from the measured ones, and within 25% four times in five, though small ones can be far off."}, "notes": ["The gradients are for atoms at rest. Vzz is the tensor's principal value of largest size. A coupling is the size of eQVzz/h, for the isotope's tabulated quadrupole moment Q (Stone, IAEA, INDC(NDS)-0833, 2021). A site's number counts its element's sites in the structure's order."], "structure": {"cell": {"a": 3.914, "c": 6.999}, "sites": [["Cu", "1a", 0, 0, 0], ["Cu", "1b", "1/3", "2/3", 0.1583], ["Zn", "1a", 0, 0, 0.3583], ["Zn", "1c", "2/3", "1/3", 0.654], ["P", "1b", "1/3", "2/3", 0.4969], ["P", "1c", "2/3", "1/3", 0.9858]], "relaxed_in": "r²SCAN", "starting_structure": "a calculated one from the Alexandria database"}, "values": {"sites": {"Cu1": {"Vzz_1e21_V_per_m2": 8.25, "asymmetry": 0.0, "Vzz_axis": "along c (towards a neighbouring Zn)", "isotope": "63Cu", "quadrupole_coupling_size_MHz": 43.9, "highest_NQR_line_MHz": 21.9}, "Cu2": {"Vzz_1e21_V_per_m2": -1.56, "asymmetry": 0.0, "Vzz_axis": "along c (towards a neighbouring P)", "isotope": "63Cu", "quadrupole_coupling_size_MHz": 8.3, "highest_NQR_line_MHz": 4.15}, "Zn1": {"Vzz_1e21_V_per_m2": 1.72, "asymmetry": 0.0, "isotope": "67Zn", "quadrupole_coupling_size_MHz": 5.08, "highest_NQR_line_MHz": 1.52}, "Zn2": {"Vzz_1e21_V_per_m2": -4.26, "asymmetry": 0.0, "isotope": "67Zn", "quadrupole_coupling_size_MHz": 12.6, "highest_NQR_line_MHz": 3.77}, "P1": {"Vzz_1e21_V_per_m2": 0.46, "asymmetry": 0.0}, "P2": {"Vzz_1e21_V_per_m2": 2.19, "asymmetry": 0.0}}}, "ground_state": {"method": "r²SCAN", "program": "dft", "energy_above_hull_meV_per_atom": 66, "magnetic_order": "none"}, "notes_on_the_results": {"notes": ["By Löwdin's projections, Cu1's d orbitals hold 9.72 electrons, and dxy + dx²−y² − (dxz + dyz)/2 − dz² is −0.06, with z along the axis of Vzz; Cu2's d orbitals hold 9.77 electrons, and dxy + dx²−y² − (dxz + dyz)/2 − dz² is 0.00, with z along the axis of Vzz. These counts move charge from anions to cations, so they compare only between sites with like neighbours, and to about 0.03 electron. A positive imbalance makes Vzz more positive, but uneven p orbitals, which aren't counted, often outweigh it.", "At Zn1, Zn2, P1 and P2, a coarser mesh of k-points may change the gradient by up to a quarter, or by 0.04 × 10²¹ V/m² where it is small."]}, "run_times": {"this_property": ["r²SCAN single point with electric field gradients (6 atoms, 5,184 k-points): 31 s on 16 vCPUs (Intel Xeon).", "r²SCAN single point with electric field gradients (6 atoms, 2,304 k-points): 67 s on 4 vCPUs (Intel Xeon).", "r²SCAN single point (6 atoms, 1,125 k-points): 35 s on 4 vCPUs (Intel Xeon).", "Together these used 15 vCPU-minutes."]}}